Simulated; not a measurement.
{"formula": "SrY3Al8", "space_group": "R3m", "property": "Bader charges", "method": {"name": "r²SCAN, with Bader's analysis of the density", "program": "our DFT code", "known_error": "In our tests on over 100 crystals, our DFT code's and VASP's mean charges of an element differed by 0.01 e in the median, and by about 0.3 e at most, in perchlorates, where our DFT code's match a calculation with all the electrons."}, "notes": ["Sites are numbered by element in the order of the structure's list, and are given only where an element's atoms differ by 0.05 e or more.", "A Bader charge is not an oxidation state: in a salt it's usually smaller, and in an alloy it also counts how the atoms share the space.", "Our own script averages the atoms' charges, and gives any maximum of the density on a bond between two like atoms of a non-metal or metalloid to those atoms.", "Electrons between the atoms, as in an electride, count as an atom's unless the density has a maximum there."], "values": {"mean_charges_e": {"Sr": 1.14, "Y": 1.4, "Al": -0.67}, "charges_of_unlike_sites_e": {"Al1": -0.73, "Al2": -0.62, "Al3": -0.67, "Al4": -0.67}, "mean_basin_volumes_Å3": {"Sr": 18.2, "Y": 17.6, "Al": 22.5}}, "structure": {"cell": {"a": 5.618, "c": 27.528}, "sites": [["Sr", "3a", 0, 0, 0], ["Y", "3a", 0, 0, 0.1249], ["Y", "3a", 0, 0, 0.5001], ["Y", "3a", 0, 0, 0.6252], ["Al", "3a", 0, 0, 0.3123], ["Al", "3a", 0, 0, 0.8125], ["Al", "9b", 0.1658, 0.8342, 0.3981], ["Al", "9b", 0.1681, 0.8319, 0.8938]], "relaxed_in": "r²SCAN", "starting_structure": "a calculated one from the Alexandria database"}, "ground_state": {"method": "r²SCAN", "program": "our DFT code", "energy_above_hull_meV_per_atom": 31, "magnetic_order": "none"}, "run_times": {"this_property": ["Our DFT code, r²SCAN single point with Bader charges (12 atoms, 392 k-points): 30 s on 4 vCPUs (AMD EPYC)."]}}